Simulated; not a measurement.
{"material": "amorphous AlLaO₃ on Ga₂AsSb", "family": "amorphous insulators on silicon, germanium and other cubic channels", "design": {"channel": "Ga2AsSb", "host": "La", "guest": "Al", "share": 0.5, "nitrogen": 0}, "what": "one periodic stack of amorphous AlLaO₃ and Ga₂AsSb(001), with two interfaces", "formula": "Al29Ga48La29As20O99Sb20", "method": "A stack is periodic, with two abrupt interfaces on Ga₂AsSb(001), and has no native oxide, interlayer, hydrogen or fixed charge. Both of the channel's faces end in Ga. The insulator has just enough extra anions to take the electrons of the faces' cut bonds. The channel is an unstrained, ordered cell of eight atoms, and not a random alloy. The insulator was melted and quenched between the faces by the learned potential PET-MAD, with every mass set to 25 u, under restraints that keep the channel whole, its back bonds free of anions, the anions apart and the film unpolarised. Then r²SCAN relaxed it for up to about eight steps at one k-point, with the channel's inner planes held, and lined up the two sides by the potentials at their atoms. The insulator's edges are medians over 6 cells of the glass alone, which PET-MAD quenched and r²SCAN relaxed. They are from PBE0 with 1/ε∞ of exact exchange, in one snapshot of PET-MAD's zero-point and 300 K vibrations. The channel's edges are HSE06's at r²SCAN's lattice, with the valence edge raised as spin–orbit coupling raises r²SCAN's. The code is our DFT code, but for the channel's lattice and spin–orbit shift and the glass's ε∞, which are VASP's.", "check_against_measurements": {"summary": "This method failed its check, against internal photoemission from one group on 12 channels and photoemission from seven groups on silicon. Between channels, a change in the insulator's conduction edge over the channel's valence edge was 0.68 eV off (root mean square), where 0.5 was allowed and predicting no change gives 0.70. A change of insulator was 0.69 eV off for electrons, against 0.64, and 0.87 for holes, against 0.92. Without silica, both were about twice as far off as predicting no change. Against internal photoemission, the conduction edges of insulators other than silica lay 0.5 eV too low on silicon, on average, and 0.5 eV too high on germanium. Barriers for holes were 0.7 eV too high on average, and Al₂O₃'s and HfO₂'s on silicon 0.9 to 2.3 eV too high. Nine of the alloy channels weren't compared, SiGe among them. The channel's gap, which the barrier for electrons subtracts, is unchecked, as are the density, the permittivity and the bonds.", "properties": {}}, "caveats": ["The potential feels no long-range field, and it sets where the ions near the interface end up, and so the interface's dipole. Melting eight pairs again in r²SCAN moved their mean barriers by up to 0.7 eV, and the standard errors leave that out.", "A stack has a gap if r²SCAN gives it over 0.3 eV at its one k-point. The others are averaged in, and the mean is unsound if they are the majority.", "By our own rule, a cell is partly crystallised if its cations' strongest Bragg peak is over half a perfect crystal's. Glassy ones have 0.15 to 0.4 of it, and some lie between.", "The hybrid's gaps of these glasses can miss those of real films by about 2 eV either way. Silica's is 9.9 eV against a measured 8.9 (Afanas'ev and Stesmans, 2000)."], "this_stack": {"electron_barrier_ev": 2.919, "hole_barrier_ev": 2.822, "r2scan_gap_at_one_k_point_ev": 1.266}, "mean_of_all_stacks": {"electron_barrier_ev": 2.768, "hole_barrier_ev": 2.972, "percent_with_a_gap": 90.0}, "partly_crystallised": false, "strongest_bragg_peak_of_the_cations": 0.189, "mean_atom_of_the_channel_faces": {"bonds_to_insulator_anions": 2.0, "bonds_to_insulator_cations": 0.125, "bonds_along_the_face": 0.0, "share_with_under_four_bonds": 0.0}, "largest_force_left_ev_angstrom": 0.053, "quench_ps": 13.8, "structure_from_learned_potential": {"lattice_angstrom": [[11.814, 0.0, 0.0], [0.0, 11.814, 0.0], [0.0, 0.0, 32.674]], "sites_fractional": [["Ga", 0.9752, 0.9407, 0.4534], ["Ga", 0.2533, 0.2676, 0.4527], ["Ga", 0.019, 0.5042, 0.4528], ["Ga", 0.2353, 0.6995, 0.4551], ["Ga", 0.5366, 0.031, 0.4471], ["Ga", 0.7295, 0.2409, 0.4505], ["Ga", 0.4688, 0.4548, 0.4483], ["Ga", 0.7532, 0.7626, 0.4478], ["As", 0.126, 0.376, 0.4064], ["Sb", 0.3703, 0.1243, 0.4074], ["As", 0.1279, 0.8549, 0.4116], ["Sb", 0.3781, 0.6137, 0.4033], ["As", 0.6223, 0.3699, 0.4064], ["Sb", 0.8815, 0.1158, 0.4108], ["As", 0.635, 0.8864, 0.4045], ["Sb", 0.8725, 0.6164, 0.4071], ["Ga", 0.0093, 0.247, 0.3631], ["Ga", 0.2376, 0.9948, 0.3635], ["Ga", 0.0068, 0.7458, 0.3625], ["Ga", 0.2361, 0.4968, 0.3596], ["Ga", 0.5047, 0.2442, 0.3611], ["Ga", 0.7476, 0.0084, 0.36], ["Ga", 0.5138, 0.7546, 0.3619], ["Ga", 0.7376, 0.4975, 0.3611], ["As", 0.125, 0.125, 0.3164], ["Sb", 0.375, 0.375, 0.3164], ["As", 0.125, 0.625, 0.3164], ["Sb", 0.375, 0.875, 0.3164], ["As", 0.625, 0.125, 0.3164], ["Sb", 0.875, 0.375, 0.3164], ["As", 0.625, 0.625, 0.3164], ["Sb", 0.875, 0.875, 0.3164], ["Ga", 0.0087, 0.0, 0.2712], ["Ga", 0.2413, 0.25, 0.2712], ["Ga", 0.0087, 0.5, 0.2712], ["Ga", 0.2413, 0.75, 0.2712], ["Ga", 0.5087, 0.0, 0.2712], ["Ga", 0.7413, 0.25, 0.2712], ["Ga", 0.5087, 0.5, 0.2712], ["Ga", 0.7413, 0.75, 0.2712], ["As", 0.125, 0.375, 0.226], ["Sb", 0.375, 0.125, 0.226], ["As", 0.125, 0.875, 0.226], ["Sb", 0.375, 0.625, 0.226], ["As", 0.625, 0.375, 0.226], ["Sb", 0.875, 0.125, 0.226], ["As", 0.625, 0.875, 0.226], ["Sb", 0.875, 0.625, 0.226], ["Ga", 0.0087, 0.25, 0.1808], ["Ga", 0.2413, 0.0, 0.1808], ["Ga", 0.0087, 0.75, 0.1808], ["Ga", 0.2413, 0.5, 0.1808], ["Ga", 0.5087, 0.25, 0.1808], ["Ga", 0.7413, 0.0, 0.1808], ["Ga", 0.5087, 0.75, 0.1808], ["Ga", 0.7413, 0.5, 0.1808], ["As", 0.125, 0.125, 0.1356], ["Sb", 0.375, 0.375, 0.1356], ["As", 0.125, 0.625, 0.1356], ["Sb", 0.375, 0.875, 0.1356], ["As", 0.625, 0.125, 0.1356], ["Sb", 0.875, 0.375, 0.1356], ["As", 0.625, 0.625, 0.1356], ["Sb", 0.875, 0.875, 0.1356], ["Ga", 0.0134, 0.0008, 0.0914], ["Ga", 0.2347, 0.2555, 0.0926], ["Ga", 0.0143, 0.497, 0.0896], ["Ga", 0.2433, 0.7512, 0.0887], ["Ga", 0.5178, 0.9935, 0.088], ["Ga", 0.7434, 0.246, 0.0904], ["Ga", 0.503, 0.5092, 0.0896], ["Ga", 0.7451, 0.749, 0.0887], ["As", 0.1315, 0.3737, 0.0422], ["Sb", 0.3869, 0.147, 0.0524], ["As", 0.1449, 0.8989, 0.0459], ["Sb", 0.3742, 0.6321, 0.0382], ["As", 0.6317, 0.3841, 0.0478], ["Sb", 0.8839, 0.1231, 0.0438], ["As", 0.6409, 0.8728, 0.0382], ["Sb", 0.9007, 0.64, 0.0452], ["Ga", 0.0356, 0.2324, 0.9965], ["Ga", 0.2529, 0.0585, 0.001], ["Ga", 0.0201, 0.7934, 0.0017], ["Ga", 0.2611, 0.4783, 0.9932], ["Ga", 0.4783, 0.2989, 0.005], ["Ga", 0.7957, 0.9702, 0.992], ["Ga", 0.5446, 0.7279, 0.9936], ["Ga", 0.7526, 0.5174, 0.0092], ["O", 0.7103, 0.5145, 0.5974], ["Al", 0.6427, 0.3803, 0.6082], ["O", 0.758, 0.0773, 0.7309], ["O", 0.1465, 0.3178, 0.7803], ["Al", 0.1553, 0.3934, 0.8285], ["O", 0.7914, 0.4634, 0.9564], ["O", 0.5455, 0.0548, 0.8985], ["O", 0.8939, 0.7265, 0.6695], ["O", 0.3852, 0.7598, 0.6274], ["La", 0.6971, 0.8449, 0.5449], ["O", 0.6152, 0.8481, 0.6121], ["O", 0.5544, 0.3022, 0.7523], ["O", 0.9014, 0.8719, 0.5606], ["O", 0.4129, 0.6973, 0.8249], ["Al", 0.0435, 0.745, 0.6694], ["O", 0.6408, 0.6066, 0.9817], ["O", 0.8887, 0.3284, 0.7308], ["La", 0.5463, 0.0199, 0.755], ["O", 0.7613, 0.2737, 0.5061], ["O", 0.1652, 0.183, 0.4871], ["O", 0.0143, 0.0157, 0.5031], ["O", 0.3743, 0.8999, 0.8783], ["La", 0.5491, 0.6062, 0.6517], ["Al", 0.7584, 0.6149, 0.8516], ["O", 0.8603, 0.7124, 0.8325], ["O", 0.3664, 0.238, 0.7947], ["O", 0.8921, 0.8139, 0.4779], ["O", 0.4965, 0.7615, 0.9416], ["O", 0.7868, 0.7635, 0.7561], ["Al", 0.6838, 0.5516, 0.933], ["Al", 0.9008, 0.0053, 0.5375], ["O", 0.2278, 0.7161, 0.8908], ["La", 0.4114, 0.2267, 0.6689], ["O", 0.9579, 0.9425, 0.7133], ["O", 0.0008, 0.2555, 0.6079], ["O", 0.3877, 0.0891, 0.7155], ["La", 0.2622, 0.585, 0.7219], ["La", 0.4037, 0.0932, 0.8473], ["La", 0.7021, 0.9689, 0.6649], ["O", 0.5892, 0.119, 0.8148], ["O", 0.187, 0.9615, 0.7157], ["O", 0.5178, 0.5296, 0.4964], ["O", 0.0556, 0.6887, 0.5457], ["O", 0.5938, 0.1269, 0.6725], ["O", 0.3682, 0.9658, 0.7898], ["La", 0.3165, 0.8314, 0.9401], ["O", 0.381, 0.1591, 0.5527], ["Al", 0.2726, 0.1503, 0.59], ["O", 0.1003, 0.3063, 0.8678], ["La", 0.7133, 0.4797, 0.5244], ["Al", 0.6002, 0.2638, 0.8027], ["O", 0.5256, 0.7092, 0.556], ["O", 0.3715, 0.3551, 0.474], ["O", 0.9056, 0.5707, 0.7352], ["Al", 0.7687, 0.8314, 0.8071], ["Al", 0.4822, 0.81, 0.5925], ["O", 0.4031, 0.4999, 0.7748], ["Al", 0.3647, 0.8865, 0.5113], ["O", 0.6363, 0.7332, 0.4852], ["O", 0.1021, 0.4489, 0.7086], ["La", 0.9003, 0.8029, 0.9025], ["O", 0.7487, 0.2838, 0.6214], ["O", 0.6413, 0.6424, 0.8225], ["La", 0.9325, 0.2778, 0.801], ["Al", 0.5059, 0.6765, 0.5041], ["O", 0.3656, 0.2059, 0.9062], ["Al", 0.3347, 0.5749, 0.8145], ["Al", 0.8833, 0.02, 0.7511], ["O", 0.475, 0.9771, 0.4958], ["La", 0.3669, 0.3892, 0.5468], ["La", 0.8896, 0.5962, 0.6094], ["O", 0.7958, 0.4746, 0.8609], ["O", 0.001, 0.6199, 0.9044], ["O", 0.7411, 0.2936, 0.8151], ["La", 0.0662, 0.0587, 0.6597], ["La", 0.7318, 0.0768, 0.8679], ["O", 0.1355, 0.1261, 0.974], ["O", 0.9996, 0.0968, 0.7738], ["O", 0.4154, 0.9173, 0.5633], ["O", 0.1483, 0.101, 0.5669], ["O", 0.1361, 0.5945, 0.4795], ["Al", 0.1714, 0.3286, 0.7274], ["O", 0.0288, 0.475, 0.8229], ["La", 0.0887, 0.127, 0.8958], ["La", 0.2266, 0.1044, 0.7666], ["O", 0.2799, 0.2943, 0.6082], ["O", 0.5549, 0.3988, 0.6516], ["La", 0.3541, 0.9211, 0.68], ["Al", 0.4592, 0.1168, 0.9361], ["O", 0.7474, 0.2678, 0.8971], ["Al", 0.9479, 0.4494, 0.7085], ["Al", 0.0782, 0.8806, 0.7368], ["Al", 0.7143, 0.1318, 0.5233], ["O", 0.9293, 0.4438, 0.4923], ["O", 0.2497, 0.5683, 0.5671], ["O", 0.3848, 0.3928, 0.9751], ["O", 0.3047, 0.0706, 0.6342], ["Al", 0.6815, 0.3736, 0.8665], ["O", 0.5462, 0.8841, 0.7035], ["O", 0.7722, 0.0534, 0.9452], ["O", 0.7776, 1.0, 0.5074], ["O", 0.0195, 0.9241, 0.8712], ["O", 0.8551, 0.1328, 0.5606], ["O", 0.5719, 0.3734, 0.5609], ["O", 0.9639, 0.2726, 0.9487], ["Al", 0.1567, 0.0574, 0.5157], ["O", 0.0172, 0.4787, 0.5721], ["O", 0.4305, 0.6459, 0.7039], ["O", 0.1776, 0.0574, 0.8364], ["O", 0.6249, 0.1381, 0.4731], ["O", 0.6824, 0.6316, 0.6978], ["O", 0.3189, 0.3621, 0.7193], ["O", 0.1052, 0.6324, 0.6408], ["O", 0.2152, 0.6366, 0.7883], ["O", 0.1486, 0.2089, 0.698], ["Al", 0.137, 0.6428, 0.924], ["Al", 0.1245, 0.5428, 0.5366], ["O", 0.1198, 0.7512, 0.9613], ["Al", 0.9323, 0.7521, 0.5279], ["O", 0.7273, 0.6643, 0.9021], ["O", 0.9242, 0.4575, 0.6562], ["O", 0.0963, 0.7381, 0.7203], ["Al", 0.8639, 0.1965, 0.6103], ["O", 0.6171, 0.8619, 0.7968], ["O", 0.1712, 0.3987, 0.5234], ["O", 0.8645, 0.0914, 0.6481], ["La", 0.2505, 0.8332, 0.8301], ["La", 0.9597, 0.432, 0.9022], ["La", 0.5548, 0.7922, 0.869], ["O", 0.5454, 0.2109, 0.9649], ["O", 0.1053, 0.8604, 0.6425], ["O", 0.7399, 0.8763, 0.8638], ["O", 0.3594, 0.0212, 0.9604], ["O", 0.2793, 0.4648, 0.8454], ["O", 0.1949, 0.5159, 0.9441], ["O", 0.5436, 0.3385, 0.8449], ["La", 0.4067, 0.3921, 0.8993], ["La", 0.1102, 0.4071, 0.629], ["O", 0.857, 0.9531, 0.7993], ["O", 0.9005, 0.8634, 0.9745], ["O", 0.8147, 0.6665, 0.5409], ["Al", 0.4117, 0.3523, 0.7642], ["Al", 0.8179, 0.6782, 0.714], ["La", 0.7519, 0.2447, 0.9628], ["La", 0.7203, 0.2611, 0.6981], ["La", 0.2019, 0.7472, 0.5921], ["Al", 0.0019, 0.9965, 0.8218], ["O", 0.0745, 0.8757, 0.7902], ["O", 0.3709, 0.7458, 0.4931], ["O", 0.5979, 0.4582, 0.9063], ["O", 0.9357, 0.1238, 0.8506], ["Al", 0.4785, 0.0532, 0.5453], ["O", 0.6173, 0.0721, 0.5585], ["La", 0.0123, 0.2955, 0.5305], ["La", 0.5684, 0.6969, 0.7606], ["La", 0.0076, 0.6476, 0.7908], ["O", 0.2302, 0.9332, 0.5079]]}, "structure_after_r2scan": {"lattice_angstrom": [[11.814, 0.0, 0.0], [0.0, 11.814, 0.0], [0.0, 0.0, 32.674]], "sites_fractional": [["Ga", 0.9674, 0.9359, 0.4532], ["Ga", 0.2425, 0.2708, 0.4539], ["Ga", 0.0128, 0.5029, 0.4526], ["Ga", 0.228, 0.6977, 0.4553], ["Ga", 0.5291, 0.0287, 0.4466], ["Ga", 0.7238, 0.2395, 0.4506], ["Ga", 0.4618, 0.4533, 0.4483], ["Ga", 0.7446, 0.7627, 0.4481], ["As", 0.121, 0.377, 0.4058], ["Sb", 0.364, 0.127, 0.4082], ["As", 0.1234, 0.8526, 0.412], ["Sb", 0.3723, 0.6131, 0.4036], ["As", 0.6175, 0.3691, 0.4063], ["Sb", 0.8776, 0.1144, 0.4115], ["As", 0.6302, 0.8867, 0.404], ["Sb", 0.867, 0.6174, 0.4075], ["Ga", 0.0069, 0.2443, 0.3631], ["Ga", 0.2366, 0.9937, 0.364], ["Ga", 0.0048, 0.744, 0.3625], ["Ga", 0.2342, 0.4953, 0.3593], ["Ga", 0.5016, 0.2414, 0.3612], ["Ga", 0.7459, 0.0076, 0.3599], ["Ga", 0.5108, 0.7517, 0.3622], ["Ga", 0.7358, 0.4961, 0.3613], ["As", 0.125, 0.125, 0.3164], ["Sb", 0.375, 0.375, 0.3164], ["As", 0.125, 0.625, 0.3164], ["Sb", 0.375, 0.875, 0.3164], ["As", 0.625, 0.125, 0.3164], ["Sb", 0.875, 0.375, 0.3164], ["As", 0.625, 0.625, 0.3164], ["Sb", 0.875, 0.875, 0.3164], ["Ga", 0.0087, 0.0, 0.2712], ["Ga", 0.2413, 0.25, 0.2712], ["Ga", 0.0087, 0.5, 0.2712], ["Ga", 0.2413, 0.75, 0.2712], ["Ga", 0.5087, 0.0, 0.2712], ["Ga", 0.7413, 0.25, 0.2712], ["Ga", 0.5087, 0.5, 0.2712], ["Ga", 0.7413, 0.75, 0.2712], ["As", 0.125, 0.375, 0.226], ["Sb", 0.375, 0.125, 0.226], ["As", 0.125, 0.875, 0.226], ["Sb", 0.375, 0.625, 0.226], ["As", 0.625, 0.375, 0.226], ["Sb", 0.875, 0.125, 0.226], ["As", 0.625, 0.875, 0.226], ["Sb", 0.875, 0.625, 0.226], ["Ga", 0.0087, 0.25, 0.1808], ["Ga", 0.2413, 0.0, 0.1808], ["Ga", 0.0087, 0.75, 0.1808], ["Ga", 0.2413, 0.5, 0.1808], ["Ga", 0.5087, 0.25, 0.1808], ["Ga", 0.7413, 0.0, 0.1808], ["Ga", 0.5087, 0.75, 0.1808], ["Ga", 0.7413, 0.5, 0.1808], ["As", 0.125, 0.125, 0.1356], ["Sb", 0.375, 0.375, 0.1356], ["As", 0.125, 0.625, 0.1356], ["Sb", 0.375, 0.875, 0.1356], ["As", 0.625, 0.125, 0.1356], ["Sb", 0.875, 0.375, 0.1356], ["As", 0.625, 0.625, 0.1356], ["Sb", 0.875, 0.875, 0.1356], ["Ga", 0.0123, 0.0017, 0.0917], ["Ga", 0.2332, 0.2559, 0.0929], ["Ga", 0.0132, 0.4972, 0.0896], ["Ga", 0.2424, 0.7515, 0.0888], ["Ga", 0.5176, 0.9927, 0.088], ["Ga", 0.7418, 0.2463, 0.0908], ["Ga", 0.502, 0.5095, 0.0901], ["Ga", 0.7436, 0.7493, 0.0885], ["As", 0.1275, 0.3719, 0.0425], ["Sb", 0.3818, 0.1423, 0.0535], ["As", 0.1417, 0.8978, 0.0467], ["Sb", 0.3712, 0.6294, 0.0394], ["As", 0.6262, 0.3806, 0.0488], ["Sb", 0.8792, 0.1213, 0.0447], ["As", 0.6378, 0.8721, 0.038], ["Sb", 0.8951, 0.6357, 0.0451], ["Ga", 0.0278, 0.2313, 0.9972], ["Ga", 0.245, 0.0565, 0.0022], ["Ga", 0.0149, 0.7889, 0.0037], ["Ga", 0.2597, 0.4757, 0.9948], ["Ga", 0.4733, 0.2928, 0.0063], ["Ga", 0.7931, 0.9688, 0.9922], ["Ga", 0.5368, 0.7265, 0.9944], ["Ga", 0.7447, 0.5141, 0.0098], ["O", 0.6991, 0.5061, 0.5974], ["Al", 0.628, 0.3746, 0.6083], ["O", 0.7398, 0.0746, 0.7329], ["O", 0.131, 0.3109, 0.7812], ["Al", 0.1381, 0.3882, 0.8292], ["O", 0.7779, 0.4583, 0.9571], ["O", 0.5332, 0.0454, 0.8997], ["O", 0.8764, 0.7193, 0.6694], ["O", 0.3704, 0.7579, 0.6264], ["La", 0.6849, 0.8426, 0.5456], ["O", 0.5993, 0.8481, 0.6123], ["O", 0.5358, 0.2963, 0.7523], ["O", 0.8899, 0.8663, 0.5598], ["O", 0.3962, 0.6924, 0.825], ["Al", 0.0263, 0.7374, 0.6701], ["O", 0.632, 0.6038, 0.9834], ["O", 0.8678, 0.3237, 0.7316], ["La", 0.5268, 0.0242, 0.7557], ["O", 0.7539, 0.27, 0.5063], ["O", 0.1515, 0.1798, 0.4848], ["O", 0.0032, 0.0123, 0.5025], ["O", 0.356, 0.8982, 0.8795], ["La", 0.5291, 0.6011, 0.6532], ["Al", 0.7425, 0.6132, 0.8524], ["O", 0.848, 0.7087, 0.834], ["O", 0.3524, 0.2309, 0.795], ["O", 0.8861, 0.8086, 0.4775], ["O", 0.4846, 0.7571, 0.9429], ["O", 0.7705, 0.7617, 0.7567], ["Al", 0.6691, 0.5466, 0.9341], ["Al", 0.8897, 0.9995, 0.5365], ["O", 0.2098, 0.7145, 0.892], ["La", 0.3941, 0.2199, 0.6688], ["O", 0.9375, 0.9369, 0.715], ["O", 0.9841, 0.2394, 0.6105], ["O", 0.3661, 0.0834, 0.7156], ["La", 0.241, 0.5798, 0.7225], ["La", 0.3883, 0.089, 0.8496], ["La", 0.6847, 0.9593, 0.6677], ["O", 0.5694, 0.1178, 0.8168], ["O", 0.1673, 0.9548, 0.7172], ["O", 0.511, 0.5306, 0.4957], ["O", 0.0387, 0.6763, 0.5465], ["O", 0.5749, 0.1182, 0.6747], ["O", 0.3492, 0.9635, 0.7918], ["La", 0.3028, 0.8273, 0.9411], ["O", 0.3679, 0.1562, 0.5522], ["Al", 0.2589, 0.1448, 0.5893], ["O", 0.0856, 0.3035, 0.8695], ["La", 0.6985, 0.4755, 0.5248], ["Al", 0.5791, 0.2621, 0.8036], ["O", 0.5136, 0.7098, 0.5553], ["O", 0.3649, 0.3541, 0.4742], ["O", 0.8839, 0.5655, 0.7356], ["Al", 0.7514, 0.8266, 0.8085], ["Al", 0.4674, 0.8093, 0.5919], ["O", 0.381, 0.4932, 0.7743], ["Al", 0.3533, 0.8856, 0.5101], ["O", 0.6244, 0.7377, 0.4847], ["O", 0.0812, 0.4428, 0.7103], ["La", 0.8845, 0.798, 0.9042], ["O", 0.7308, 0.2742, 0.6213], ["O", 0.6299, 0.6522, 0.8228], ["La", 0.9122, 0.276, 0.8013], ["Al", 0.4959, 0.6769, 0.5035], ["O", 0.3594, 0.2028, 0.9092], ["Al", 0.3172, 0.5703, 0.8143], ["Al", 0.8645, 0.0155, 0.753], ["O", 0.4648, 0.9755, 0.4949], ["La", 0.3524, 0.3849, 0.5472], ["La", 0.8782, 0.5866, 0.6092], ["O", 0.7768, 0.4718, 0.8605], ["O", 0.9888, 0.6122, 0.9094], ["O", 0.7204, 0.2901, 0.8159], ["La", 0.0453, 0.052, 0.661], ["La", 0.718, 0.0713, 0.867], ["O", 0.1262, 0.123, 0.9757], ["O", 0.9817, 0.0926, 0.7745], ["O", 0.402, 0.916, 0.5621], ["O", 0.1357, 0.0999, 0.5647], ["O", 0.1287, 0.5934, 0.4794], ["Al", 0.1518, 0.3224, 0.7282], ["O", 0.0106, 0.4681, 0.8229], ["La", 0.0664, 0.1236, 0.8975], ["La", 0.2076, 0.0987, 0.7678], ["O", 0.2647, 0.2885, 0.608], ["O", 0.5386, 0.3932, 0.6514], ["La", 0.3352, 0.9144, 0.6808], ["Al", 0.451, 0.1098, 0.9379], ["O", 0.7311, 0.265, 0.8973], ["Al", 0.9276, 0.4444, 0.7092], ["Al", 0.058, 0.8747, 0.7383], ["Al", 0.7045, 0.1269, 0.5225], ["O", 0.9259, 0.441, 0.4924], ["O", 0.2371, 0.5579, 0.5671], ["O", 0.381, 0.3877, 0.9771], ["O", 0.2902, 0.0646, 0.6335], ["Al", 0.6637, 0.3703, 0.8667], ["O", 0.5255, 0.8779, 0.7069], ["O", 0.7693, 0.0476, 0.9448], ["O", 0.7669, 0.9946, 0.5061], ["O", 0.9956, 0.9248, 0.8737], ["O", 0.8418, 0.1257, 0.56], ["O", 0.5566, 0.3703, 0.561], ["O", 0.9542, 0.2706, 0.9497], ["Al", 0.1458, 0.055, 0.5138], ["O", 0.0078, 0.4637, 0.5729], ["O", 0.407, 0.6482, 0.7039], ["O", 0.1512, 0.0516, 0.8368], ["O", 0.6184, 0.1364, 0.4719], ["O", 0.6626, 0.6332, 0.6985], ["O", 0.2994, 0.353, 0.7191], ["O", 0.0897, 0.6236, 0.6425], ["O", 0.1968, 0.6333, 0.7891], ["O", 0.1254, 0.2068, 0.697], ["Al", 0.1272, 0.6361, 0.9264], ["Al", 0.111, 0.533, 0.5364], ["O", 0.1171, 0.741, 0.9655], ["Al", 0.9194, 0.7453, 0.5277], ["O", 0.7124, 0.6592, 0.9033], ["O", 0.9042, 0.4485, 0.6569], ["O", 0.076, 0.7327, 0.7213], ["Al", 0.8452, 0.1852, 0.6104], ["O", 0.6015, 0.8671, 0.7974], ["O", 0.1596, 0.3927, 0.5199], ["O", 0.8428, 0.0795, 0.6481], ["La", 0.2339, 0.8283, 0.8308], ["La", 0.9421, 0.4278, 0.902], ["La", 0.539, 0.7917, 0.8699], ["O", 0.5394, 0.1974, 0.9683], ["O", 0.0902, 0.8518, 0.6433], ["O", 0.7241, 0.8698, 0.8649], ["O", 0.3502, 0.0158, 0.9623], ["O", 0.2612, 0.4615, 0.8459], ["O", 0.1977, 0.5135, 0.9451], ["O", 0.525, 0.3402, 0.8453], ["La", 0.3888, 0.3908, 0.9006], ["La", 0.0912, 0.3888, 0.6317], ["O", 0.8396, 0.9502, 0.8015], ["O", 0.8969, 0.8602, 0.9763], ["O", 0.8, 0.6618, 0.5404], ["Al", 0.3922, 0.3462, 0.7639], ["Al", 0.7995, 0.6752, 0.7144], ["La", 0.7416, 0.2399, 0.9625], ["La", 0.7026, 0.2555, 0.6983], ["La", 0.1867, 0.7349, 0.5936], ["Al", 0.9869, 0.9948, 0.8232], ["O", 0.055, 0.8697, 0.7918], ["O", 0.3599, 0.744, 0.4927], ["O", 0.5821, 0.4532, 0.9081], ["O", 0.9174, 0.1247, 0.8512], ["Al", 0.4665, 0.0513, 0.5444], ["O", 0.6055, 0.0689, 0.557], ["La", 0.0003, 0.2878, 0.5296], ["La", 0.5497, 0.706, 0.7602], ["La", 0.9888, 0.6421, 0.7908], ["O", 0.2195, 0.9322, 0.5045]]}, "definitions": "The barrier for holes is the channel's valence edge less the insulator's, and that for electrons is the insulator's conduction edge less the channel's. By our own rule, the glass's valence edge passes over one filled level for every 20 anions, which in oxides usually puts it 0.2 to 0.7 eV under the highest, and with nitrogen can put it further. Its conduction edge passes over up to as many empty levels that are spread over fewer than ten atoms.", "run_times": ["r²SCAN and HSE06 on the channel's crystal in our DFT code (8 atoms): 91 s on 16 vCPUs (AMD EPYC).", "melt, quench and vibrations of the glass with PET-MAD, 6 runs (105 atoms): 854 to 948 s each on 4 vCPUs (Intel Xeon).", "r²SCAN relaxation of the glass in our DFT code, 6 runs (105 atoms): 147 to 746 s each on 16 vCPUs (AMD EPYC, Intel Xeon).", "levels of the glass in our DFT code, once with HSE06 and twice with dielectric-dependent PBE0, 6 runs (105 atoms): 318 to 396 s each on 16 vCPUs (AMD EPYC, Intel Xeon).", "melt and quench of the insulator on the channel with PET-MAD, 10 runs (245 atoms): 863 to 1,622 s each on 16 vCPUs (AMD EPYC, Intel Xeon).", "r²SCAN relaxation of the stack in our DFT code, 10 runs (245 atoms): 279 to 621 s each on 16 vCPUs (AMD EPYC, Intel Xeon)."]}